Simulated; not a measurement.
{"formula": "YMgAu2", "space_group": "P4/mmm", "property": "relaxed structure and formation energy", "method": {"name": "r²SCAN", "program": "our DFT code", "known_error": "On alloys and other crystals with few anions or none in our tests, it missed measured formation enthalpies by 0.05 eV per atom and volumes by 1.5% on average. Its competing phases and elements may have used any of our builds. Put on one zero, their energies agreed within 0.13 meV per atom in nine of ten, but about one magnetic run in fifty ended in another state."}, "notes": ["A learned potential took the relaxation's first steps, and DFT finished it. No distortion of lower symmetry was looked for, except any that an order of spins or orbitals brings, so the crystal may be unstable against one.", "The values with spin–orbit coupling rest on a further run, with no atom moved. All the others leave it out. In our tests on six compounds, our DFT code and VASP differed by 0.01 eV per atom on average in the coupling's effect on the formation energy.", "The hull is built from a list of measured and predicted phases of these elements, in the same method. Most of those were relaxed by a learned potential and then loosely by DFT, which in a few left the potential's cell as it was.", "In our tests the cohesive energies of 22 transition metals missed by 0.4 eV per atom on average, and a compound carries its elements' errors in proportion.", "The states at the Fermi level are averaged over about 0.1 eV.", "The formation energy is relative to hcp Y (ferromagnetic in r²SCAN, unlike the real metal; the moments lower that metal by about 40 meV per Y atom), hcp Mg and fcc Au."], "structure": {"cell": {"a": 3.437, "c": 6.901}, "sites": [["Y", "1a", 0, 0, 0], ["Mg", "1b", 0, 0, 0.5], ["Au", "2h", 0.5, 0.5, 0.2698]], "relaxed_in": "r²SCAN", "before_relaxation": {"source": "a calculated one from the Alexandria database", "space_group": "P4/mmm", "cell": {"a": 3.477, "c": 6.917}, "sites": [["Y", "1a", 0, 0, 0], ["Mg", "1b", 0, 0, 0.5], ["Au", "2h", 0.5, 0.5, 0.268]]}}, "values": {"formation_energy_eV_per_atom": -0.755, "energy_above_hull_meV_per_atom": 64, "cohesive_energy_eV_per_atom": 3.92, "band_gap_eV": 0.0, "states_at_fermi_level_per_eV_per_atom": 0.44, "unenhanced_sommerfeld_coefficient_mJ_per_K2_per_mol_of_atoms": 1.04, "density_g_per_cm3": 10.33, "volume_Å3_per_atom": 20.39, "magnetic_order": "none", "formation_energy_with_spin_orbit_eV_per_atom": -0.773, "band_gap_with_spin_orbit_eV": 0.0, "states_at_fermi_level_with_spin_orbit_per_eV_per_atom": 0.45, "dimensions_of_bonding": 3, "is_polar": false, "nearest_neighbours_Å": {"Mg–Au": 2.9, "Y–Au": 3.06}, "neighbours": {"Y": "8 Au at 3.06 Å, 4 Y at 3.44 Å and 2 Mg at 3.45 Å", "Mg": "8 Au at 2.90 Å, 4 Mg at 3.44 Å and 2 Y at 3.45 Å", "Au": "4 Mg at 2.90 Å, 4 Y at 3.06 Å and 5 Au (1 at 3.18 and 4 at 3.44 Å)"}, "lowest_mixture_of_other_formulas": [{"formula": "Y4Mg3Au10", "space_group": "Cmce", "share_of_atoms": 0.444, "formation_energy_eV_per_atom": -0.835, "structure_is_by_analogy": true}, {"formula": "Y3Mg2Au4", "space_group": "Amm2", "share_of_atoms": 0.437, "formation_energy_eV_per_atom": -0.816, "structure_is_by_analogy": true}, {"formula": "Mg5Au3", "space_group": "I4/mcm", "share_of_atoms": 0.119, "formation_energy_eV_per_atom": -0.542, "structure_is_from": "Alexandria"}], "energy_above_that_mixture_meV_per_atom": 37}, "notes_on_the_results": {"notes": ["The crystal lies 64 meV per atom above another structure of this formula, one from OQMD in space group P6_3/mmc. That structure has a formation energy of −0.819 eV per atom and 21.1 Å³ per atom, and is listed with 8 atoms in its primitive cell. On its own mesh of k-points, that structure's gap is zero in r²SCAN.", "No lower state came from starting with parallel or opposed spins."]}, "run_times": {"relaxation_and_ground_state": ["The learned potential PET-MAD, first guess at the structure, which DFT may not use (4 atoms): 12 s on 4 vCPUs (Intel Xeon).", "Our DFT code, r²SCAN single point, 11 runs: from 5 s (4 atoms, 384 k-points, light settings) to 20 s (8 atoms, 192 k-points, spin-polarised, light settings) on 4 vCPUs (Intel Xeon), summing to 1.9 min.", "Our DFT code, r²SCAN relaxation (4 atoms, 486 k-points, 5 steps): 9 s on 4 vCPUs (Intel Xeon).", "Our DFT code, r²SCAN relaxation (4 atoms, 2,560 k-points, 5 steps): 5 s on 16 vCPUs (AMD EPYC).", "Our DFT code, r²SCAN single point with band energies (4 atoms, 512 k-points, bands at 256 k-points): 14 s on 4 vCPUs (Intel Xeon).", "Our DFT code, r²SCAN single point with density of states (4 atoms, 1,728 k-points): 18 s on 4 vCPUs (Intel Xeon).", "Our DFT code, r²SCAN+SOC single point with density of states (4 atoms, 1,728 k-points): 17 s on 16 vCPUs (Intel Xeon).", "Together these used 17 vCPU-minutes."]}}